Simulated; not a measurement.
{"material": "amorphous Ge₂₈As₂₇Se₂₅Te₂₀", "family": "selector and phase-change alloys", "design": {"base": "Se", "second": "As", "second_percent": 27, "third": "Te", "third_percent": 20, "fourth": "Ge", "fourth_percent": 28}, "nominal_atomic_percent": {"As": 27.0, "Ge": 28.0, "Se": 25.0, "Te": 20.0}, "method": "One cell of this glass, which learned potentials quenched from the melt and DFT then relaxed. One cell's values scatter about the glass's. The melts were cooled under a load, which was chosen to bring six trial glasses near their measured densities. So fast a quench leaves more disorder than a real glass has, and the composition may really crystallise or unmix. VASP then calculated the cells in r²SCAN+rVV10 at one k-point, without spin. A cell counts as relaxed if no force is over 0.15 eV/Å. A learned potential proposes how the ions follow a strain or a field, and directions in which it slides are pinned. That can leave one cell's modulus a fifth too high. The moduli are Voigt's averages, an upper bound. Neighbours are counted within 0.4 Å of the sum of their covalent radii but not across four-membered rings, and their means are over the atoms. The mean bond length averages each kind of bond's median. The formation energy is from the elements' crystals and molecules, whose runs had their own cutoff and k-meshes, with no correction. The electrons' responses are plain r²SCAN's. The spectrum is of independent electrons on a finer mesh, with the empty bands raised by HSE06's shift. Tauc's line is fitted where α is 100,000 to 400,000 per cm. The index is at 1550 nm, from that spectrum alone. The index leaves out the defects' absorption, below the Tauc gap or under 0.25 eV in r²SCAN. A nearly gapless cell's index can be a fifth from the others'.", "check_against_measurements": {"summary": "Against measurements on chalcogenide films and glasses, this method's mean error, and its root-mean-square error in a change, were: density 3% low and 4% (32 cases, and 1 with no value); Young's modulus 14% low and 20% (32 cases); index 7% high and 11% (18 cases); dielectric constant κ 4% high and 24% (8 cases, and 2 with no value); Tauc gap 22% low and 29% (27 cases). Over amorphous materials of all sorts, they were 1% high and 2% for 50 bond lengths, and 1% high and 13% for 53 coordination numbers. Between like materials the Tauc gap did no better than predicting no change. There were too few cases to judge dielectric constant κ. No formation energy or thermal conductivity was compared.", "properties": {"density": {"bar": "met", "least_change_taken_as_resolved": "10%"}, "Young's modulus": {"bar": "missed, with an error in a change of 20%, against a bar of 13% and 44% for predicting no change", "least_change_taken_as_resolved": "22%"}, "refractive index": {"bar": "missed, with an error in a change of 11%, against a bar of 3.5% and 22% for predicting no change", "least_change_taken_as_resolved": "13%"}, "mean bond length": {"bar": "missed, with an error in a change of 2.7% among films, against a bar of 2% and 22% for predicting no change", "least_change_taken_as_resolved": "4%"}, "mean coordination number": {"bar": "missed, with an error in a change of 13% (15% among films), against a bar of 10% and 69% for predicting no change", "least_change_taken_as_resolved": "17%"}}, "failed": {"Tauc gap, between like materials": "an error in a change of 29%, against a bar of 9% and 24% for predicting no change"}}, "atoms_in_the_cell": {"As": 26, "Ge": 27, "Se": 24, "Te": 19}, "density_g_per_cm3": 4.837, "youngs_modulus_gpa": 23.156, "mean_coordination": 2.812, "mean_bond_length_angstrom": 2.509, "formation_energy_ev_per_atom": -0.015, "static_dielectric_constant": 17.077, "refractive_index": 3.614, "tauc_gap_ev": 0.772, "bulk_modulus_gpa": 15.847, "shear_modulus_gpa": 9.215, "electronic_dielectric_constant": 11.849, "hse06_gap_between_levels_at_gamma_ev": 1.054, "failures": [], "structure_from_the_learned_potential": {"cubic_cell_side_angstrom": 14.127, "positions_angstrom": {"As": [[8.343, 0.048, 11.381], [9.313, 3.966, 6.891], [1.109, 13.697, 5.336], [12.655, 7.795, 4.216], [1.643, 11.338, 10.655], [5.173, 0.979, 10.78], [12.14, 6.264, 2.377], [13.215, 12.518, 6.192], [10.622, 1.042, 5.527], [7.077, 12.313, 12.35], [8.648, 5.041, 4.241], [0.83, 9.32, 7.003], [9.541, 12.277, 8.048], [6.72, 13.599, 0.28], [8.866, 10.8, 13.214], [3.996, 12.619, 3.219], [9.191, 7.013, 5.504], [4.506, 12.798, 10.398], [0.093, 1.768, 6.028], [10.815, 2.851, 12.397], [9.655, 4.277, 14.108], [12.421, 0.542, 7.169], [7.117, 7.182, 6.794], [0.974, 7.328, 4.38], [8.332, 5.704, 8.394], [10.187, 9.907, 2.301]], "Ge": [[13.315, 13.596, 12.769], [6.843, 7.022, 13.541], [5.864, 3.71, 7.787], [8.195, 2.32, 0.615], [2.804, 0.372, 2.145], [5.984, 12.573, 7.126], [4.528, 7.747, 11.035], [9.637, 0.87, 13.287], [2.956, 9.474, 1.352], [8.879, 13.322, 2.679], [9.506, 7.312, 11.449], [10.224, 7.53, 1.447], [2.379, 8.904, 10.407], [3.09, 2.163, 10.097], [13.606, 2.065, 3.638], [9.041, 0.42, 7.266], [1.381, 3.601, 3.266], [5.074, 0.992, 13.289], [0.131, 2.907, 11.148], [7.507, 11.32, 3.927], [11.029, 4.641, 3.828], [10.151, 12.871, 10.37], [0.686, 6.055, 9.098], [1.843, 6.828, 2.154], [7.766, 8.859, 12.192], [3.012, 5.592, 7.766], [5.26, 11.931, 1.224]], "Se": [[6.02, 3.071, 13.965], [1.534, 4.706, 1.194], [3.415, 2.959, 7.765], [0.699, 7.403, 11.101], [10.716, 13.116, 4.345], [9.226, 9.576, 4.489], [2.275, 10.969, 3.138], [5.775, 10.803, 5.563], [2.908, 8.747, 8.065], [3.835, 12.975, 8.109], [6.285, 9.199, 10.384], [10.352, 10.7, 11.321], [6.585, 10.137, 2.004], [1.064, 8.341, 0.526], [4.508, 6.867, 13.247], [11.533, 2.601, 2.607], [13.532, 7.495, 7.55], [12.13, 14.123, 10.643], [4.078, 7.662, 2.448], [6.844, 0.497, 6.283], [1.03, 5.07, 5.157], [2.253, 3.921, 11.479], [7.345, 11.875, 8.951], [2.76, 0.773, 13.923]], "Te": [[11.41, 7.516, 13.204], [13.876, 11.266, 8.56], [8.092, 5.083, 12.077], [5.476, 5.437, 5.692], [11.888, 4.449, 6.319], [0.227, 13.813, 2.751], [10.265, 7.388, 8.951], [4.798, 5.418, 9.803], [7.808, 1.667, 3.119], [12.764, 4.494, 9.735], [3.562, 2.29, 3.728], [3.927, 10.763, 13.489], [13.97, 10.899, 12.408], [12.725, 10.019, 2.808], [9.328, 2.306, 9.019], [7.773, 6.555, 1.864], [0.946, 0.703, 9.922], [11.152, 13.283, 0.347], [13.157, 2.698, 13.5]]}}, "structure_relaxed_by_dft": {"cubic_cell_side_angstrom": 14.137, "positions_angstrom": {"As": [[8.313, 0.038, 11.382], [9.439, 3.955, 6.877], [0.959, 13.561, 5.218], [12.639, 7.776, 4.319], [1.713, 11.401, 10.662], [4.934, 0.68, 10.755], [12.178, 6.292, 2.416], [12.987, 12.435, 5.94], [10.468, 1.045, 5.479], [7.136, 12.294, 12.418], [8.655, 4.899, 4.376], [0.925, 9.419, 6.948], [9.416, 12.214, 8.065], [6.705, 13.64, 0.301], [8.955, 10.876, 13.37], [4.047, 12.68, 3.244], [9.221, 6.889, 5.515], [4.203, 12.489, 10.415], [0.025, 1.703, 5.886], [10.83, 2.908, 12.35], [9.678, 4.288, 14.096], [12.314, 0.488, 7.023], [7.15, 7.065, 6.813], [0.971, 7.298, 4.455], [8.428, 5.645, 8.441], [10.225, 10.011, 2.403]], "Ge": [[13.372, 13.744, 12.668], [6.842, 7.035, 13.641], [5.837, 3.522, 7.799], [8.14, 2.328, 0.501], [2.801, 0.346, 2.102], [5.878, 12.543, 7.207], [4.537, 7.673, 11.115], [9.674, 0.899, 13.238], [2.981, 9.525, 1.379], [8.744, 13.374, 2.575], [9.561, 7.401, 11.571], [10.233, 7.608, 1.554], [2.474, 8.999, 10.479], [3.048, 2.134, 10.012], [13.583, 2.036, 3.499], [8.95, 0.371, 7.288], [1.343, 3.591, 3.178], [4.982, 0.881, 13.242], [0.123, 3.033, 11.092], [7.525, 11.427, 4.004], [11.062, 4.618, 3.841], [10.098, 12.846, 10.378], [0.819, 6.178, 9.132], [1.832, 6.871, 2.197], [7.791, 8.904, 12.363], [3.181, 5.643, 7.836], [5.372, 11.897, 1.313]], "Se": [[6.004, 3.004, 13.681], [1.57, 4.771, 1.163], [3.377, 2.961, 7.717], [0.665, 7.618, 11.08], [10.656, 13.218, 4.15], [9.252, 9.75, 4.577], [2.34, 11.015, 3.175], [5.752, 10.82, 5.597], [2.976, 8.823, 8.095], [3.653, 12.785, 8.071], [6.314, 9.134, 10.521], [10.425, 10.738, 11.465], [6.678, 10.11, 2.127], [1.065, 8.407, 0.562], [4.525, 6.804, 13.343], [11.424, 2.557, 2.604], [13.652, 7.575, 7.542], [12.124, 14.004, 10.497], [4.061, 7.73, 2.549], [6.706, 0.487, 6.375], [1.041, 5.004, 5.133], [2.326, 3.878, 11.473], [7.241, 11.856, 9.027], [2.671, 0.782, 13.918]], "Te": [[11.476, 7.469, 13.336], [13.946, 11.484, 8.252], [8.143, 5.137, 12.1], [5.591, 5.24, 5.706], [12.022, 4.415, 6.304], [0.236, 13.782, 2.626], [10.226, 7.452, 9.033], [5.024, 5.372, 9.85], [7.707, 1.706, 3.022], [12.784, 4.775, 9.871], [3.531, 2.278, 3.68], [4.099, 10.756, 13.553], [0.285, 11.151, 12.761], [12.774, 9.999, 2.901], [9.34, 2.287, 9.02], [7.792, 6.53, 1.898], [0.824, 0.891, 9.673], [11.218, 13.311, 0.237], [13.176, 2.759, 13.449]]}}, "run_times": ["melt and quench on a learned NEP in LAMMPS, and an anneal on PET-MAD-S 1.6, 6 runs (96 to 104 atoms): 1,155 to 1,262 s each on 4 vCPUs (AMD EPYC).", "r²SCAN+rVV10 relaxation in VASP, 6 runs (96 to 104 atoms): 306 to 1,061 s each on 16 vCPUs (AMD EPYC, Intel Xeon).", "r²SCAN response to a field in VASP, 4 runs (96 to 104 atoms): 1,879 to 3,099 s each on 16 vCPUs (AMD EPYC).", "r²SCAN+rVV10 force constants in VASP, 4 runs (96 to 104 atoms): 573 to 653 s each on 16 vCPUs (AMD EPYC).", "r²SCAN+rVV10 elastic constants in VASP, 6 runs (96 to 104 atoms): 694 to 1,499 s each on 16 vCPUs (AMD EPYC, Intel Xeon).", "HSE06 levels in VASP, 4 runs (96 to 104 atoms): 211 to 289 s each on 16 vCPUs (AMD EPYC).", "r²SCAN optical spectrum in VASP, 4 runs (96 to 104 atoms): 379 to 725 s each on 16 vCPUs (AMD EPYC, Intel Xeon)."]}